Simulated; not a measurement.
{"formula": "FePd2", "space_group": "P-3m1", "property": "orbital make-up of the electronic states", "method": {"name": "r²SCAN, with Löwdin's projections of the states", "program": "our DFT code", "known_error": "In our tests on 61 crystals, our DFT code and VASP agreed within 0.05 eV on a centre and 1 point on a share nine times in ten, but another choice of orbitals often changes a share by 10 to 60% of itself, and typically moves a centre by 0.1 eV, or by 0.3 for an early metal's d and 0.7 for a metal's p."}, "notes": ["Our DFT code projects the states on free atoms' orbitals, made orthogonal by Löwdin's method, and our own script averages over energy, so counts and shares are approximate.", "A shell's centre is the mean energy of the middle 80% of its filled states, over all its element's atoms, and its marks are the means around their 10% and 90% points. Its count includes its share of the bonds, so a formally empty shell has one too.", "Energies are from the Fermi level, and states are counted down to −12 eV. A shell may have gaps between its marks, so its centre is a mean and needn't be a level. Weight in a distant band can pull a mark far out, and the centre too.", "Densities of states are of both spins, and are converged to about 5%, except beside narrow peaks and in dips. Those at the Fermi level are averaged over about 0.1 eV, so beside a steep edge they take in its tail.", "The rest of the states lies in shells that aren't named, such as most elements' outer s, or in no orbital, as between the atoms. Most metals' empty p shells aren't projected on, so their neighbours' counts and shares take in part of that weight.", "The remaining notes are on the crystal's structure and ground state.", "r²SCAN puts the magnetic metals Cr, Fe and Co too low in energy beside many of their compounds, so one that has been made can seem unstable, most of all where that element is among its competing phases.", "r²SCAN can give a metal moments that are too large, or that the real one lacks, and can choose the wrong order."], "caution": "The crystal's structure or ground state is in some doubt; see the notes after the results.", "structure": {"cell": {"a": 2.747, "c": 6.517}, "sites": [["Fe", "1a", 0, 0, 0], ["Pd", "2d", "1/3", "2/3", 0.3187]], "relaxed_in": "r²SCAN", "starting_structure": "a calculated one from the Materials Project"}, "values": {"filled_shells": {"Fe 3d": {"electrons_per_atom": 6.5, "centre_eV": -3.45, "lower_mark_eV": -5.3, "upper_mark_eV": -0.9}, "Pd 4d": {"electrons_per_atom": 9.3, "centre_eV": -3.06, "lower_mark_eV": -5.1, "upper_mark_eV": -1.1}}, "states_at_the_fermi_level_per_eV_per_atom": 0.64, "mean_states_per_eV_per_atom_in_ranges_from_the_fermi_level": {"−1.5 to 0 eV": 1.0, "−0.3 to 0 eV": 0.61, "0 to 0.3 eV": 0.73, "0 to 1.5 eV": 0.8}, "shares_at_the_fermi_level_percent": {"Fe 3d": 45, "Pd 4d": 36, "the rest": 19}, "states_at_the_fermi_level_per_eV_per_atom_of_its_element": {"Fe 3d": 0.87, "Pd 4d": 0.35}}, "ground_state": {"method": "r²SCAN", "program": "our DFT code", "energy_above_hull_meV_per_atom": 51, "magnetic_order": "ferromagnetic"}, "notes_on_the_results": {"notes": ["Within 1.5 eV of the Fermi level the density of states, per eV and atom and averaged over about 0.1 eV, is highest (1.46) at the lower end of that range. Within 1.5 eV of the Fermi level it is lowest (0.59) at −0.15 eV.", "The remaining notes are on the crystal's structure and ground state.", "The crystal lies 51 meV per atom above another structure of this formula, one from Alexandria in space group I4/mmm."]}, "run_times": {"this_property": ["Our DFT code, r²SCAN single point with density of states (3 atoms, 1,350 k-points, 7,290-point k-mesh for the density of states, spin-polarised): 50 s on 4 vCPUs (AMD EPYC)."]}}